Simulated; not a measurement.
{"formula": "NiPd2AuAl4", "space_group": "R-3m", "property": "electric field gradients and quadrupole couplings", "method": {"name": "r²SCAN", "program": "our DFT code", "known_error": "These runs use's own PAW data, which differ from the ground state's."}, "notes": ["The gradients are for atoms at rest. Vzz is the tensor's principal value of largest size. A coupling is the size of eQVzz/h, for the isotope's tabulated quadrupole moment Q (Stone, IAEA, INDC(NDS)-0833, 2021). A site's number counts its element's sites in the structure's order.", "Spin–orbit coupling is left out, which can move the gradients at and beside Au. In our tests it moved some heavy elements' by next to nothing, and Bi's in Bi₂Se₃ by over half.", "At Ni, Pd, Al1 and Al2, a coarser mesh of k-points may change the gradient by up to a quarter, or by 0.04 × 10²¹ V/m² where it is small."], "caution": "Some of these results are doubtful; see the notes after them.", "values": {"sites": {"Ni": {"Vzz_1e21_V_per_m2": 0.59, "asymmetry": 0.0, "isotope": "61Ni", "quadrupole_coupling_size_MHz": 2.3, "highest_NQR_line_MHz": 1.15}, "Pd": {"Vzz_1e21_V_per_m2": 0.72, "asymmetry": 0.0, "isotope": "105Pd", "quadrupole_coupling_size_MHz": 11.5, "highest_NQR_line_MHz": 3.46}, "Au": {"Vzz_1e21_V_per_m2": 2.49, "asymmetry": 0.0, "Vzz_axis": "along c (towards a neighbouring Al)", "isotope": "197Au", "quadrupole_coupling_size_MHz": 33.0, "highest_NQR_line_MHz": 16.5}, "Al1": {"Vzz_1e21_V_per_m2": 0.17, "asymmetry": 0.0, "isotope": "27Al", "quadrupole_coupling_size_MHz": 0.585, "highest_NQR_line_MHz": 0.176}, "Al2": {"Vzz_1e21_V_per_m2": 0.44, "asymmetry": 0.0, "isotope": "27Al", "quadrupole_coupling_size_MHz": 1.56, "highest_NQR_line_MHz": 0.468}}}, "structure": {"cell": {"a": 4.282, "c": 21.283}, "sites": [["Ni", "3a", 0, 0, 0], ["Pd", "6c", 0, 0, 0.2527], ["Au", "3b", 0, 0, 0.5], ["Al", "6c", 0, 0, 0.1183], ["Al", "6c", 0, 0, 0.3708]], "relaxed_in": "r²SCAN", "starting_structure": "a calculated one from the Alexandria database"}, "ground_state": {"method": "r²SCAN", "program": "our DFT code", "energy_above_hull_meV_per_atom": 74, "magnetic_order": "none"}, "notes_on_the_results": {"notes": ["At Au, a coarser mesh of k-points changes the gradient by 8%.", "By Löwdin's projections in our DFT code, Au's d orbitals hold 9.57 electrons, and dxy + dx²−y² − (dxz + dyz)/2 − dz² is −0.01, with z along the axis of Vzz. These counts move charge from anions to cations, so they compare only between sites with like neighbours, and to about 0.03 electron. A positive imbalance makes Vzz more positive, but uneven p orbitals, which aren't counted, often outweigh it.", "The gradient at Pd is what is left of large parts that cancel. In our repeats of gradients over 0.3 × 10²¹ V/m² that passed our other checks, our DFT code's and VASP's sizes differed by over a quarter at 3 of 36 sites of Pd.", "The gradient at Au is less sure than the known error says. Those of linear gold(I) were 11 to 38% too small, and those of square-planar gold(III) up to 1.9 mm/s off, most of all where the measured one is near zero.", "The gradient at Ni is less sure than the known error says. In our repeats of gradients over 0.3 × 10²¹ V/m² that passed our other checks, our DFT code's and VASP's sizes differed by over a quarter at 17 of 48 sites of Ni, against 4% of the sites of most other elements."]}, "run_times": {"this_property": ["Our DFT code, r²SCAN single point with electric field gradients (8 atoms, 4,000 k-points): 2.0 min on 4 vCPUs (Intel Xeon).", "Our DFT code, r²SCAN single point with electric field gradients on a coarser k-mesh as a check (8 atoms, 1,728 k-points): 24 s on 4 vCPUs (Intel Xeon).", "Our DFT code, r²SCAN single point (8 atoms, 864 k-points): 15 s on 4 vCPUs (AMD EPYC).", "Together these used 11 vCPU-minutes."]}}